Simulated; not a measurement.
{"formula": "HfPd8Ga2", "space_group": "C2/m", "property": "plasma frequency and Fermi velocity", "method": {"name": "r²SCAN", "program": "The DFT code and BoltzTraP2 26.3.1", "known_error": "In our tests on 28 metals, its plasma frequencies missed the measured ones by 13% in the median and were mostly too high, most of all in the magnets Fe and FeSn, at 1.7 and 2.6 times the measured."}, "notes": ["BoltzTraP2 interpolated the bands from 2576 irreducible k-points. The sums over the Fermi surface are at 300 K, without spin–orbit coupling. The plasma frequency is Drude's, unscreened. All electrons are taken to have one mean free path λ, which isn't calculated. Correlations that make electrons heavier are left out."], "values": {"plasma_frequency_eV": 3.87, "rms_fermi_velocity_1e5_m_per_s": 4.56, "resistivity_times_mean_free_path_1e-16_ohm_m2": 16.2, "lowest_plasma_frequency_eV": 3.44, "highest_plasma_frequency_eV": 4.22, "resistivity_times_mean_free_path_along_best_axis_1e-16_ohm_m2": 13.7, "resistivity_times_mean_free_path_along_worst_axis_1e-16_ohm_m2": 18.6}, "structure": {"cell": {"a": 13.845, "b": 4.087, "c": 6.4, "beta": 112.38}, "sites": [["Hf", "2a", 0, 0, 0], ["Pd", "4i", 0.1074, 0, 0.4658], ["Pd", "4i", 0.1785, 0, 0.9309], ["Pd", "4i", 0.3463, 0, 0.781], ["Pd", "4i", 0.462, 0, 0.2692], ["Ga", "4i", 0.2888, 0, 0.3393]], "relaxed_in": "r²SCAN", "starting_structure": "a calculated one from the Alexandria database"}, "ground_state": {"method": "r²SCAN", "program": "dft", "energy_above_hull_meV_per_atom": 77, "magnetic_order": "none"}, "notes_on_the_results": {"notes": ["The plasma frequency is 4.22 eV along b, 3.91 at 24° from [101] and 3.44 at 19° from [10−1], with a root mean square of 3.87. On their own k-mesh, these sums have 0.42 states per eV and atom at the Fermi level.", "The resistivity times λ is 13.7 × 10⁻¹⁶ Ω m² along b, 17.0 at 25° from [101] and 18.6 at 18° from [10−1], with a harmonic mean of 16.2."]}, "run_times": {"this_property": ["r²SCAN single point with band energies, 9 runs (11 atoms, 288 k-points): from 7 s (bands at 121 k-points) to 29 s (bands at 859 k-points) on 16 vCPUs, summing to 2.9 min.", "BoltzTraP2, band interpolation and Boltzmann transport, 4 runs (11 atoms): from 3 s (5 bands, 121 irreducible k-points) to 27 s (6 bands, 2,576 irreducible k-points) on 4 vCPUs, summing to 45 s.", "Together these used 49 vCPU-minutes."]}}